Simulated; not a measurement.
{"formula": "CsFeS2", "space_group": "Immm", "property": "band gap and magnetic moments under pressure", "method": {"name": "r²SCAN+rVV10, from cells of slightly less and more volume with the shape and atoms relaxed, at 0 K", "program": "dft", "known_error": "In our tests of r²SCAN on nine mostly stiff crystals without moments, the gap's dE/d ln V was on average 1.0 eV from the measured one and its dE/dP 7 meV per GPa, though a soft crystal's error per GPa can be many times that, and those tests say nothing of a magnet's slopes."}, "notes": ["The remaining notes are on the crystal's structure and ground state.", "Without a U, the gap in r²SCAN+rVV10 of a compound with moments on an open d shell can be several times too narrow.", "r²SCAN+rVV10 can choose the wrong magnetic order, or give one to a crystal that really has none."], "caution": "Some of these results are doubtful; see the notes after them.", "structure": {"cell": {"a": 5.436, "b": 7.103, "c": 11.737}, "sites": [["Cs", "4i", 0, 0, 0.3305], ["Fe", "4e", 0.2486, 0, 0], ["S", "4g", 0, 0.2485, 0], ["S", "4j", 0.5, 0, 0.1504]], "relaxed_in": "r²SCAN+rVV10", "starting_structure": "a measured one from the Crystallography Open Database"}, "values": {"gap_slope_with_pressure_meV_per_GPa": -16.6, "gap_slope_with_log_volume_eV": 0.32, "least_direct_gap_slope_with_log_volume_eV": 0.33, "log_moment_slope_with_log_volume": 0.19, "hydrostatic_bulk_modulus_GPa": 19.5}, "ground_state": {"method": "r²SCAN+rVV10", "program": "dft", "energy_above_hull_meV_per_atom": 0, "band_gap_eV": 1.35, "magnetic_order": "antiferromagnetic"}, "notes_on_the_results": {"notes": ["With 2% less and more volume (steps of 0.02 in ln V), and the shape and atoms relaxed, in the same magnetic order, the pressure changes by +0.41 and −0.37 GPa, which is a bulk modulus of 19.5 GPa. Each 1% of volume changes a by 0.12%, b by 0.31% and c by 0.56%.", "The r²SCAN+rVV10 gap changes by −7 meV when squeezed and by +6 meV when stretched, so dE/d ln V is 0.32 eV and dE/dP is −16.6 meV per GPa.", "The least direct gap changes by −7 meV when squeezed and by +6 meV when stretched, so its dE/d ln V is 0.33 eV and its dE/dP is −17.0 meV per GPa.", "The integral of the spin density's size, which is 0.93 μB per atom, changes by −0.40% when squeezed and by +0.37% when stretched, so d ln m/d ln V is 0.19.", "In this method a strain lowers the structure's energy, so it is mechanically unstable, and these results are for it with its symmetry kept.", "A slope of under 1 eV in the volume is within the method's error, so even its sign is unsure."]}, "run_times": {"this_property": ["r²SCAN+rVV10 relaxation in a fixed cell, 6 runs (8 atoms, 192 k-points, spin-polarised): from 16 s (1 step) to 43 s (4 steps) on 16 vCPUs (AMD EPYC), summing to 2.6 min.", "r²SCAN+rVV10 single point with band energies, 3 runs (8 atoms, 192 k-points, bands at 33 k-points, spin-polarised): 13 to 18 s each on 16 vCPUs (AMD EPYC), summing to 45 s.", "Together these used 54 vCPU-minutes."]}}